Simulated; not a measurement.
{"material": "amorphous SiO₂/largely crystalline HfO₂ with an oxide layer of 75% Zr and 25% Sn", "family": "dipole layers between amorphous silica and largely crystalline hafnia", "design": {"dopant": "Zr", "codopant": "Sn", "share": 25}, "added_cations_1e14_per_cm2": {"Sn": 1.81, "Zr": 5.44}, "method": "Learned potentials made this structure. NEP89 quenched the two films, and PET-MAD relaxed them, and then, with every mass set to 25 u, melted the middle of the stack at 5000 K, held it at 3200 K for 4.5 ps, cooled it to 1400 K in 9 ps and then to 100 K, and relaxed it. r²SCAN at 500 eV (PAW, Γ point, dipole correction) then relaxed it for up to 12 steps, towards 0.12 eV/Å. Atoms tagged 0 stayed where the potentials put them, and those tagged 2 moved as one body. The undoped stacks' and crystalline oxides' values were calculated beforehand in the DFT code, with the same PAW files. A threshold shift is the vacuum step of a blank, which is the same stack with a layer of HfO₂, less this stack's.", "check_against_measurements": "This method missed its check: for six elements, differences between mean shifts were 0.32 V off, where 0.25 was allowed and predicting no change gives 0.44. That supports a large change's direction, and not its size. The other quantities are unchecked. No measured shift was compared for Sn. No measured shift was compared for Zr.", "limits": "There is no silicon channel, gate metal or fixed charge, and the layer was put at the interface by hand. The potentials have no explicit long-range electrostatics. PET-MAD's energies favour large dipoles more than r²SCAN's do, so it probably exaggerates differences between layers. The slab's free faces can set its gap. The melt's height is fixed by an assumed volume for each oxide, which the added thickness mostly repeats.", "note": "This is one small glass. Its step scatters from glass to glass by 0.6 to 1.2 V, depending on the layer, so only the mean of many is a prediction. A state's shares are as the DFT code divides it among the atoms, and another division would give other shares.", "zero_of_the_shifts": "The blank only adds HfO₂ to HfO₂, which should shift nothing, yet its vacuum step lies 0.26 ± 0.05 V from that of the stack with no layer, for an unknown cause. So the zero of these shifts is unsure by about that much, and those from the blank were mostly more negative than the measured ones. This layer's mean shift is negative from the blank and positive from the stack with no layer, so the calculation doesn't show which way it moves a threshold.", "threshold_shift_of_all_cells_V": {"mean": -0.15, "standard_error": 0.069, "cells": 124, "mean_from_the_stack_with_no_layer": 0.107}, "r2SCAN": {"vacuum_step_hafnia_less_silica_eV": -2.521, "slab_gap_eV": 3.873, "highest_filled_state_shares": {"Si": 0.01, "O": 0.95, "Hf": 0.04, "Sn": 0.0, "Zr": 0.01}, "lowest_empty_state_shares": {"Si": 0.01, "O": 0.5, "Hf": 0.12, "Sn": 0.29, "Zr": 0.08}, "threshold_shift_V": 0.216, "largest_force_left_eV_per_angstrom": 0.054, "dopants": {"Sn": {"effective_coordination_number": 5.35, "oxygen_bond_angstrom": 2.048, "share_of_its_oxygens_on_Si": 0.3, "share_of_its_oxygens_on_Hf": 0.7}, "Zr": {"effective_coordination_number": 5.53, "oxygen_bond_angstrom": 2.097, "share_of_its_oxygens_on_Si": 0.45, "share_of_its_oxygens_on_Hf": 0.59}}, "Si_O_Si_bridges": 40, "oxygens_on_one_Si": 16, "O_O_bonds": 0}, "structure_from_the_learned_potentials": {"cell_angstrom": [10.5, 10.5, 29.0], "elements": "Si O Si Si Si O O Si O O Si O O O O O Si O Si O O O O Si O Si Si O O O O Si O O O Si Si Si O O O Si Si Si Si O Si O O O O O O Si O O Si O O O O O O O O O Si O O Si O O Hf Hf O O O O Hf O Hf O O O O O O O Hf O O O O Hf Hf O O O Hf Hf O O Hf Hf O O O Hf O O O O O O O Hf Hf O Hf O O O O O O O O Hf O Hf O Hf Hf O O Hf O Hf O Hf O Hf Hf O Sn O O O O O O O O Zr Zr O O O Zr Zr O Zr Sn Zr O O O O", "tags": "000101000001100001110101011000110100001110110110101011000011010011101011212221211122111211212222122122212211221122212211112211121211211221221111111111111111111111111111", "positions_angstrom": [[4.517, 4.554, 6.075], [3.075, 4.313, 6.768], [4.161, 9.939, 6.092], [5.582, 9.305, 14.009], [8.043, 7.101, 6.158], [4.337, 0.327, 10.056], [4.951, 3.144, 5.419], [3.866, 0.668, 8.573], [1.1, 3.578, 8.435], [8.564, 9.489, 8.524], [5.426, 1.963, 6.436], [3.218, 0.367, 12.352], [8.054, 0.437, 10.844], [9.339, 2.092, 8.163], [1.422, 2.11, 6.328], [8.844, 5.83, 5.561], [1.598, 0.598, 6.909], [3.528, 6.211, 16.344], [3.048, 1.964, 12.411], [8.208, 8.453, 10.985], [9.036, 8.365, 6.22], [5.371, 5.328, 12.062], [6.899, 2.22, 7.001], [8.698, 2.5, 13.837], [2.257, 0.732, 8.387], [6.131, 6.311, 11.031], [8.872, 9.678, 10.16], [7.51, 6.721, 7.655], [4.508, 1.939, 7.79], [8.569, 0.456, 6.266], [10.443, 9.735, 10.645], [8.782, 7.257, 11.934], [5.689, 4.797, 7.182], [5.371, 3.752, 14.218], [2.621, 10.382, 5.873], [6.006, 6.187, 7.954], [9.541, 4.578, 6.277], [8.461, 1.982, 6.782], [5.428, 7.762, 11.086], [5.868, 5.838, 9.504], [8.727, 7.148, 13.571], [9.264, 9.726, 7.056], [4.561, 4.266, 12.922], [1.569, 4.894, 13.748], [1.624, 3.633, 6.882], [1.692, 2.403, 11.651], [0.293, 3.213, 11.761], [5.227, 0.574, 5.621], [7.724, 6.116, 11.413], [0.638, 4.596, 6.018], [9.96, 3.461, 10.396], [5.017, 7.252, 7.233], [8.839, 10.061, 13.281], [0.791, 8.753, 11.702], [9.304, 4.631, 7.91], [4.519, 5.859, 5.084], [5.155, 7.275, 5.607], [0.322, 10.137, 7.101], [1.093, 0.647, 15.048], [6.322, 9.885, 12.655], [6.736, 7.377, 5.223], [3.123, 4.927, 13.365], [4.384, 8.617, 5.186], [4.37, 9.854, 7.732], [1.165, 3.755, 14.849], [7.412, 1.782, 13.107], [7.684, 0.299, 12.435], [8.979, 3.137, 5.76], [10.401, 7.36, 11.664], [10.008, 3.449, 8.795], [4.226, 2.966, 11.965], [9.879, 2.346, 12.746], [3.589, 3.022, 22.396], [1.961, 6.682, 19.778], [8.832, 1.611, 21.91], [3.591, 1.65, 23.87], [1.842, 4.14, 22.093], [4.728, 0.572, 18.663], [0.09, 3.025, 22.391], [7.142, 2.807, 20.353], [5.326, 2.043, 19.688], [6.652, 2.494, 16.35], [5.338, 1.611, 21.91], [3.587, 6.91, 23.841], [7.818, 9.703, 16.101], [1.926, 5.225, 18.146], [0.077, 8.175, 20.204], [1.844, 9.397, 22.082], [7.194, 4.413, 17.541], [7.525, 0.704, 18.768], [7.09, 4.47, 23.914], [0.175, 5.667, 19.909], [3.586, 4.468, 23.916], [0.093, 8.28, 22.362], [5.338, 5.618, 23.48], [8.838, 4.137, 22.099], [8.602, 4.052, 14.295], [3.596, 9.706, 23.9], [8.843, 0.355, 23.488], [3.936, 4.906, 17.729], [5.338, 4.138, 22.104], [0.092, 4.47, 23.908], [7.092, 8.276, 22.366], [1.821, 2.302, 16.004], [0.089, 6.91, 23.834], [5.335, 6.865, 21.888], [3.365, 0.874, 16.27], [8.94, 6.939, 19.782], [5.347, 9.394, 22.085], [1.842, 6.87, 21.884], [1.012, 9.292, 13.277], [5.507, 3.608, 18.394], [7.087, 1.652, 23.871], [0.094, 9.708, 23.9], [0.092, 1.651, 23.861], [8.821, 1.762, 19.802], [3.594, 8.277, 22.363], [7.087, 6.91, 23.842], [8.061, 1.041, 16.861], [7.714, 6.022, 16.206], [8.462, 5.199, 18.857], [10.359, 0.39, 19.723], [8.834, 6.866, 21.884], [7.096, 9.707, 23.905], [0.088, 2.935, 20.194], [3.441, 2.587, 20.189], [9.95, 0.247, 17.085], [1.841, 5.618, 23.472], [2.849, 8.827, 15.986], [7.087, 3.024, 22.397], [2.018, 10.375, 18.576], [0.092, 9.295, 18.3], [8.839, 5.618, 23.475], [3.578, 3.346, 16.457], [3.535, 8.189, 20.215], [5.345, 0.356, 23.489], [1.846, 1.614, 21.908], [10.491, 4.347, 18.4], [8.842, 9.395, 22.082], [1.845, 0.356, 23.486], [7.098, 7.771, 20.259], [1.629, 1.55, 19.679], [6.985, 7.956, 16.752], [1.61, 7.84, 18.178], [3.684, 9.795, 17.577], [4.147, 8.786, 13.396], [5.907, 6.05, 17.987], [0.982, 6.254, 14.434], [3.091, 1.999, 14.095], [0.628, 4.649, 12.44], [5.311, 8.534, 17.873], [3.83, 5.738, 19.646], [10.348, 5.502, 16.717], [2.803, 10.188, 14.377], [1.664, 6.882, 16.358], [8.832, 2.92, 17.943], [8.786, 8.119, 18.151], [0.091, 8.364, 16.064], [5.235, 7.25, 19.64], [9.958, 9.934, 14.944], [9.079, 1.587, 15.123], [4.11, 9.231, 11.284], [4.906, 2.186, 15.364], [9.3, 5.784, 14.912], [1.216, 2.617, 17.921], [6.158, 8.153, 14.955], [5.123, 0.17, 14.806], [2.282, 8.527, 11.092]]}, "structure_after_r2SCAN": {"cell_angstrom": [10.5, 10.5, 29.0], "elements": "Si O Si Si Si O O Si O O Si O O O O O Si O Si O O O O Si O Si Si O O O O Si O O O Si Si Si O O O Si Si Si Si O Si O O O O O O Si O O Si O O O O O O O O O Si O O Si O O Hf Hf O O O O Hf O Hf O O O O O O O Hf O O O O Hf Hf O O O Hf Hf O O Hf Hf O O O Hf O O O O O O O Hf Hf O Hf O O O O O O O O Hf O Hf O Hf Hf O O Hf O Hf O Hf O Hf Hf O Sn O O O O O O O O Zr Zr O O O Zr Zr O Zr Sn Zr O O O O", "tags": "000101000001100001110101011000110100001110110110101011000011010011101011212221211122111211212222122122212211221122212211112211121211211221221111111111111111111111111111", "positions_angstrom": [[4.517, 4.554, 6.075], [3.075, 4.313, 6.768], [4.161, 9.939, 6.092], [5.149, 9.608, 13.942], [8.043, 7.101, 6.158], [4.286, 0.392, 10.079], [4.951, 3.144, 5.419], [3.866, 0.668, 8.573], [1.1, 3.578, 8.435], [8.564, 9.489, 8.524], [5.426, 1.963, 6.436], [2.845, 0.577, 12.249], [7.707, 0.584, 10.689], [9.339, 2.092, 8.163], [1.422, 2.11, 6.328], [8.844, 5.83, 5.561], [1.598, 0.598, 6.909], [2.958, 6.557, 16.242], [2.666, 2.164, 12.333], [7.897, 8.632, 10.942], [9.036, 8.365, 6.22], [5.02, 5.5, 12.022], [6.899, 2.22, 7.001], [8.187, 2.754, 13.677], [2.257, 0.732, 8.387], [5.856, 6.45, 11.025], [8.624, 9.831, 10.128], [7.51, 6.721, 7.655], [4.508, 1.939, 7.79], [8.569, 0.456, 6.266], [10.152, 9.952, 10.696], [8.457, 7.487, 11.938], [5.689, 4.797, 7.182], [4.891, 3.981, 14.179], [2.621, 10.382, 5.873], [6.006, 6.187, 7.954], [9.541, 4.578, 6.277], [8.461, 1.982, 6.782], [5.117, 7.884, 11.048], [5.772, 5.919, 9.506], [8.354, 7.498, 13.577], [9.264, 9.726, 7.056], [4.126, 4.5, 12.86], [1.136, 5.178, 13.691], [1.624, 3.633, 6.882], [1.298, 2.584, 11.618], [-0.071, 3.409, 11.76], [5.227, 0.574, 5.621], [7.424, 6.299, 11.508], [0.638, 4.596, 6.018], [9.715, 3.591, 10.344], [5.017, 7.252, 7.233], [8.372, 10.327, 13.168], [0.482, 8.934, 11.698], [9.304, 4.631, 7.91], [4.519, 5.859, 5.084], [5.155, 7.275, 5.607], [0.322, 10.137, 7.101], [0.595, 0.931, 14.97], [5.867, 10.134, 12.545], [6.736, 7.377, 5.223], [2.693, 5.187, 13.295], [4.384, 8.617, 5.186], [4.37, 9.854, 7.732], [0.687, 4.05, 14.789], [6.965, 2.048, 12.842], [7.243, 0.529, 12.259], [8.979, 3.137, 5.76], [10.076, 7.555, 11.692], [10.008, 3.449, 8.795], [3.812, 3.197, 11.908], [9.48, 2.572, 12.73], [2.918, 3.518, 22.249], [1.358, 7.063, 19.659], [8.161, 2.107, 21.764], [2.92, 2.145, 23.723], [1.17, 4.636, 21.947], [4.096, 0.872, 18.716], [-0.581, 3.521, 22.244], [6.48, 3.237, 20.202], [4.65, 2.456, 19.588], [6.065, 2.798, 16.307], [4.666, 2.107, 21.763], [2.916, 7.405, 23.694], [7.222, 10.01, 16.025], [1.321, 5.587, 18.058], [-0.618, 8.627, 20.073], [1.173, 9.892, 21.935], [6.587, 4.742, 17.442], [6.954, 1.039, 18.664], [6.418, 4.966, 23.768], [-0.453, 6.108, 19.775], [2.915, 4.963, 23.769], [-0.579, 8.776, 22.215], [4.666, 6.114, 23.333], [8.167, 4.633, 21.952], [8.078, 4.303, 14.136], [2.924, 10.202, 23.753], [8.171, 0.851, 23.341], [3.306, 5.257, 17.624], [4.666, 4.633, 21.957], [-0.58, 4.966, 23.762], [6.421, 8.772, 22.219], [1.275, 2.582, 15.935], [-0.583, 7.405, 23.687], [4.664, 7.36, 21.741], [2.883, 1.181, 16.21], [8.294, 7.332, 19.651], [4.675, 9.89, 21.938], [1.17, 7.365, 21.737], [0.652, 9.522, 13.252], [4.867, 3.978, 18.264], [6.415, 2.148, 23.724], [-0.578, 10.203, 23.753], [-0.58, 2.147, 23.714], [8.169, 2.184, 19.661], [2.922, 8.773, 22.217], [6.415, 7.406, 23.696], [7.464, 1.333, 16.744], [7.127, 6.263, 16.081], [7.859, 5.572, 18.738], [9.733, 0.826, 19.597], [8.162, 7.362, 21.738], [6.425, 10.202, 23.758], [-0.558, 3.378, 20.064], [2.778, 3.055, 20.033], [9.37, 0.61, 16.956], [1.17, 6.114, 23.326], [2.301, 9.16, 15.927], [6.416, 3.519, 22.25], [1.383, 10.784, 18.438], [-0.513, 9.671, 18.193], [8.168, 6.113, 23.328], [3.002, 3.664, 16.362], [2.897, 8.625, 20.053], [4.673, 0.851, 23.342], [1.174, 2.109, 21.762], [9.874, 4.741, 18.289], [8.171, 9.89, 21.936], [1.174, 0.851, 23.339], [6.46, 8.224, 20.113], [0.969, 1.962, 19.55], [6.41, 8.225, 16.655], [1.008, 8.221, 18.089], [3.082, 10.14, 17.546], [3.719, 9.038, 13.375], [5.336, 6.428, 17.898], [0.521, 6.532, 14.355], [2.615, 2.219, 14.013], [0.223, 4.874, 12.381], [4.712, 8.896, 17.724], [3.22, 6.151, 19.531], [9.773, 5.88, 16.604], [2.316, 10.449, 14.277], [1.103, 7.278, 16.237], [8.231, 3.295, 17.815], [8.178, 8.44, 17.99], [-0.45, 8.734, 16.004], [4.616, 7.667, 19.501], [9.437, 10.269, 14.858], [8.467, 1.848, 14.991], [3.805, 9.355, 11.274], [4.35, 2.467, 15.318], [8.751, 6.017, 14.828], [0.593, 2.994, 17.799], [5.723, 8.405, 14.825], [4.686, 0.471, 14.726], [1.958, 8.671, 11.084]]}, "run_times": ["melt and quench of 2 cells with the learned potential PET-MAD, 64 runs (168 atoms): 4,384 to 7,392 s each on 4 vCPUs (AMD EPYC).", "r²SCAN relaxation, 128 runs (168 atoms): 112 to 1,447 s each on 16 vCPUs (AMD EPYC, Intel Xeon).", "HSE06 single point, 4 runs (168 atoms): 461 to 690 s each on 16 vCPUs (AMD EPYC, Intel Xeon)."]}